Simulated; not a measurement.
{"film": "amorphous In–Ga–Zn oxide (In:Ga:Zn = 3:1:1)", "defect": "an oxygen vacancy", "method": "Plane-wave PAW DFT in VASP 6.6.1, with the potentials In_d, Ga_d_GW, Zn, O and H, at 450 eV, in a periodic amorphous cell of about 72 metal atoms, made self-consistent at the one k-point (¼, ¼, ¼). Each run begins with a rough one in PBEsol, which in a charged cell gives a BRMIX warning, as it starts from neutral atoms. Every run is a single point at a structure that r²SCAN relaxed in our DFT code, in a cell that a learned potential had quenched. A defect's structure is a minimum from a search about one site. It needn't be the lowest there, nor its charge the stable one. The cell has one defect for about 100 O, and a uniform background cancels any charge. Its O are matched to the perfect film's by the least movement, which also names any vacant site, and a distance from the defect is from the nearest of that site and its H. r²SCAN and LAK are meta-GGAs, and HSE06 is a screened hybrid. A quadrupole coupling, as NMR sees it, is C_Q = eQV_zz/h, where V_zz is the largest principal value in size of the electric field gradient at the nucleus, with the atoms at rest and no spin. η is that tensor's asymmetry, from 0 to 1, and near 1 the sign of C_Q means little. Q is 2.85783 for ²H, −25.58 for ¹⁷O, 772 for ¹¹⁵In, 107 for ⁷¹Ga and 122 for ⁶⁷Zn, in mb (Pyykkö, Mol. Phys. 116, 1328, 2018), the last good to 8%. The cores are frozen, so their polarisation is left out. The atoms described are any H, any hydroxyl's O, the nearest metal to any H on metal and, where electrons are trapped, the nearby metal or pair of metals whose spheres gain most s electrons in r²SCAN. Beside an H, those must also match the metals that hold the electrons in our DFT code. If that leaves no O or no metal, the most changed one is added, which is that within 4 Å whose 1s level the defect moves most, up or down. In, Ga and Zn count as bonded to O within 2.65, 2.35 and 2.5 Å, and to H within 2.45, 2.2 and 2.25, and H to O within 1.3.", "film's_making": "The film is modelled by 8 cubic, periodic and stoichiometric cells of 168 atoms, with no surface and no hydrogen of their own. A learned potential cooled each from a melt, at 10 K/ps from 1,900 to 700 K, at no pressure. r²SCAN relaxed the cells to zero pressure, though a cube keeps a shear stress of about 1 GPa, and aged them: it put a vacancy (neutral, and +2) or a proton at each O, or a hydride beside each metal atom, relaxed, undid that and relaxed again, and kept any form that was over 0.04 eV lower with no O–O or metal–metal bond. A wider search can still find lower ones. A sputtered or ALD film isn't made so, and its structure may differ.", "known_errors": "Against PySCF's r²SCAN with all electrons in 11 small molecules, the gradients at In, Ga and Zn were on average 10 to 12% too small with the usual potentials, and 2 to 4% with semicore ones, which free the next s and p shells. With either they were about 4% too small at O, and 3% too large at H. In four cells of amorphous InGaZnO₄, semicore potentials raised In's by 10%, Ga's by 9% and Zn's by 4%. No value here is corrected for that. In five defects' cells with the usual potentials, a cutoff of 600 eV or four k-points moved an element's in r²SCAN by under 1% on average. No larger cell was tried, and no second code has repeated a film.", "lab_check": "Against seven measured couplings of Zn, Ga and O in crystalline oxides and hydroxides, r²SCAN's median miss was 20%, which misses our bar of 15%, LAK's 20% and HSE06's 18%. r²SCAN's were 20 to 26% too small at three Ga, 43% at the one Zn, and up to 17% too large at three O. With semicore potentials, which we tried afterwards, its median miss was 18%. We found none at In or H, or in a film.", "series": "Quadrupole couplings: oxygen vacancies in amorphous In–Ga–Zn oxide (In:Ga:Zn = 3:1:1)", "cell": {"name": "cell 1, site 112", "atoms_with_no_defect": "In42 Ga14 Zn14 O98", "side_Å": 13.01, "film's_density_g/cm³": 6.27}, "charge": "+2", "metals_about_the_vacant_site_in_the_perfect_film": "In2Ga", "atoms_within_4_Å_of_the_defect_or_described_below,_by_their_numbers_in_this_cell,_xyz_in_Å": "the vacant site: 0.00 0.00 0.00; O 129: -1.54 -0.21 -1.03; Ga 52: 0.00 0.71 -1.78; O 108: -0.11 0.14 2.02; In 12: -1.71 -0.95 0.98; O 87: 1.52 1.32 -0.89; In 41: 1.62 0.95 1.19; O 151: 1.63 -1.63 -0.92; O 147: 2.70 -0.92 1.34; O 150: -0.46 -2.75 1.49; O 131: -0.77 2.34 -2.24; O 101: 0.11 -0.37 -3.32; In 37: 1.57 -2.98 0.67; O 81: 1.41 3.11 1.19; O 71: -1.68 3.16 0.62; O 99: -3.21 0.24 1.79; In 30: -1.59 -1.84 -2.98; Ga 54: -0.81 0.67 3.71; In 9: 1.58 -1.91 -2.98; In 22: 3.67 -1.15 -0.62; In 24: -3.46 0.69 -1.72; O 82: -0.09 -3.15 -2.40", "about_this_form": ["The film doesn't go back once this defect is undone, so its changes include a lasting rearrangement."], "nuclei": [{"nucleus": "¹⁷O of atom 87", "is": "the most changed O within 4 Å", "neighbours_(and_how_many_O_each_metal_has)": "Ga at 1.86 Å (4 O), In at 2.12 Å (5 O), In at 2.37 Å (6 O)", "from_the_defect_Å": 2.2, "in_the_perfect_film": "Zn at 1.97 Å (4 O), In at 2.14 Å (6 O), In at 2.31 Å (6 O), In at 2.51 Å (6 O)", "moved_from_there_Å": 1.27, "in_the_perfect_film_in_r²SCAN": {"C_Q_MHz": 2.41, "η": 0.94}, "C_Q_MHz": {"r²SCAN": 4.9, "LAK": 4.61, "HSE06": 5.11}, "η": {"r²SCAN": 0.56, "LAK": 0.56, "HSE06": 0.55}}, {"nucleus": "¹¹⁵In of atom 41", "is": "the most changed metal within 4 Å", "neighbours": "O at 2.08, 2.12, 2.17, 2.17 and 2.18 Å; nearest metal In at 3.24 Å", "from_the_defect_Å": 2.22, "in_the_perfect_film": "O at 2.11, 2.14, 2.16, 2.19, 2.20 and 2.24 Å; nearest metal In at 3.25 Å", "moved_from_there_Å": 0.19, "in_the_perfect_film_in_r²SCAN": {"C_Q_MHz": 117, "η": 0.49}, "C_Q_MHz": {"r²SCAN": -117, "LAK": -115, "HSE06": -124}, "η": {"r²SCAN": 0.44, "LAK": 0.44, "HSE06": 0.47}}], "other_atoms_within_4_Å": {"columns": "the atom (and its neighbours), its distance from the defect in Å, C_Q in MHz in the perfect film in r²SCAN, the same here in r²SCAN, LAK and HSE06, and η here in r²SCAN", "rows": ["O 129 (In3Ga) 1.86 2.06 3.18 2.95 3.36 0.20", "Ga 52 (4 O) 1.92 22.2 16.8 16.8 17.5 0.93", "O 108 (In2Ga, was In3Ga) 2.03 3.13 4.48 4.16 4.72 0.16", "In 12 (5 O) 2.19 220 -97 -97 -101 0.80", "O 151 (In3, was In3Zn) 2.49 3.69 -2.96 -2.81 -3.12 0.61", "O 147 (In3Ga) 3.15 -2.40 -3.73 -3.58 -3.86 0.57", "O 150 (In3Ga) 3.16 -2.18 -1.59 -1.52 -1.61 0.66", "O 131 (Ga2Zn) 3.33 3.66 4.24 3.96 4.42 0.82", "O 101 (In2Ga, was In3Ga) 3.34 3.16 -2.54 -2.49 -2.56 0.80", "In 37 (6 O) 3.44 171 -197 -195 -207 0.64", "O 81 (In4) 3.62 2.45 2.85 2.59 3.05 0.21", "O 71 (In2Ga) 3.63 5.51 5.01 4.56 5.29 0.47", "O 99 (In3) 3.68 4.18 4.11 3.87 4.31 0.36", "In 30 (6 O, was 7 O) 3.85 -340 -357 -354 -378 0.70", "Ga 54 (4 O) 3.86 -16.9 19.0 19.0 19.7 0.28", "In 9 (5 O) 3.88 154 228 227 240 0.79", "In 22 (5 O, was 6 O) 3.89 -301 -315 -312 -337 0.45", "In 24 (5 O) 3.93 -322 -261 -258 -280 0.66", "O 82 (In3) 3.96 -3.02 -2.96 -2.81 -3.08 0.36"]}, "run_times": ["r²SCAN ground state, with core levels and field gradients, in VASP, 2 runs (167 to 168 atoms): 529 to 627 s each on 16 vCPUs (Intel Xeon).", "LAK ground state, with core levels and field gradients, in VASP (167 atoms): 962 s on 16 vCPUs (AMD EPYC).", "HSE06 ground state, with core levels and field gradients, in VASP (167 atoms): 3,732 s on 16 vCPUs (AMD EPYC)."]}